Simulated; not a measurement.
{"formula": "SrCuSbTe3", "space_group": "P2_1/m", "property": "Seebeck coefficient against doping and temperature", "of": {"carriers": "holes"}, "method": {"name": "Boltzmann equation at a constant relaxation time, on HSE06's bands with spin–orbit coupling, as our own script fitted them to its levels and r²SCAN's", "program": "The DFT code and BoltzTraP2 26.3.1", "known_error": "In our tests on 16 doped crystals with gaps under 1 eV in r²SCAN, it missed 66 measured coefficients by 20 μV/K in the median, and nine in ten by under 70. Our checks add no k-points between the lines that a note describes, so a value can occasionally be off by several times what they show, above all where many bands cross near an edge, as in a supercell."}, "notes": ["Each mass is that of one parabolic band with as many holes and the same conductivity or Seebeck coefficient. Those are of the holes alone, and count the undoped crystal's own among them.", "While one sign of carrier conducts, the coefficient depends on how the relaxation time changes with energy, and not on its length. The second set of values has scattering in proportion to the density of states, which in doped crystals missed measurements by more, nearly always falling short, and sometimes had the wrong sign.", "The highest power factor is sought among the dopings of 10¹⁷ to 10²¹ per cm³ that give the coefficient the carriers' own sign, and leave the Fermi level within 0.5 eV of the gap.", "Doping only moves the Fermi level in the static crystal's bands, which is crude at 10²¹ per cm³. Phonon drag and polarons are left out, and whether the crystal can be so doped or so heated isn't calculated.", "The remaining notes are on the crystal's structure and ground state.", "r²SCAN+rVV10 puts Cu's and Ag's filled d levels too high, so such a compound's gap is typically 0.6 to 1.1 eV too narrow, and can close.", "With spin–orbit coupling a gap in r²SCAN+rVV10 is usually too narrow, so it needn't be nearer the real one than the gap without."], "caution": "Some of these results are doubtful; see the notes after them.", "values": {"net_doping_per_cm3": [1e+18, 1e+19, 1e+20, 1e+21], "seebeck_coefficient_microvolt_per_K": {"300 K": [600, 401, 200, 27], "600 K": [642, 445, 245, 54], "900 K": [219, 464, 275, 83]}, "seebeck_coefficient_with_scattering_by_density_of_states_microvolt_per_K": {"300 K": [606, 408, 212, 36], "600 K": [645, 458, 258, 43], "900 K": [-246, 431, 276, 57]}, "seebeck_coefficient_by_axis_microvolt_per_K": {"best conducting": {"300 K": [600, 401, 200, 18], "600 K": [637, 439, 239, 38], "900 K": [270, 455, 263, 63]}, "second": {"300 K": [618, 420, 236, 80], "600 K": [744, 548, 352, 131], "900 K": [-310, 573, 382, 159]}, "third": {"300 K": [null, null, null, 81], "600 K": [null, null, 327, 127], "900 K": [404, 497, 370, 156]}}, "conductivity_over_relaxation_time_1e18_per_ohm_m_s": {"300 K": [0.031, 0.31, 3.0, 22], "600 K": [0.027, 0.27, 2.6, 21], "900 K": [0.044, 0.25, 2.4, 19]}, "conductivity_over_relaxation_time_by_axis_1e18_per_ohm_m_s": {"best conducting": {"300 K": [0.089, 0.89, 8.8, 56], "600 K": [0.077, 0.76, 7.4, 51], "900 K": [0.11, 0.66, 6.4, 46]}, "second": {"300 K": [0.0022, 0.022, 0.21, 7.0], "600 K": [0.0033, 0.033, 0.35, 7.8], "900 K": [0.013, 0.049, 0.51, 8.4]}, "third": {"300 K": [null, null, null, 2.8], "600 K": [null, null, 0.15, 3.1], "900 K": [0.0066, 0.022, 0.21, 3.3]}}, "undoped_seebeck_coefficient_microvolt_per_K": {"600 K": -390, "900 K": -238}, "undoped_seebeck_coefficient_with_scattering_by_density_of_states_microvolt_per_K": {"600 K": -699, "900 K": -444}, "undoped_seebeck_coefficient_by_axis_microvolt_per_K": {"best conducting": {"600 K": -308, "900 K": -181}, "second": {"600 K": -788, "900 K": -544}, "third": {"600 K": -279, "900 K": 9}}, "undoped_conductivity_over_relaxation_time_1e18_per_ohm_m_s": {"600 K": 0.0018, "900 K": 0.046}, "undoped_conductivity_over_relaxation_time_by_axis_1e18_per_ohm_m_s": {"best conducting": {"600 K": 0.0043, "900 K": 0.11}, "second": {"600 K": 0.00094, "900 K": 0.025}, "third": {"600 K": 0.00018, "900 K": 0.0054}}, "undoped_carriers_of_each_sign_per_cm3": {"600 K": 1.6e+16, "900 K": 5.3e+17}, "fermi_level_below_the_valence_band_top_eV": {"300 K": [-0.13, -0.07, 0.0, 0.18], "600 K": [-0.29, -0.17, -0.05, 0.18], "900 K": [-0.46, -0.29, -0.11, 0.17]}, "conductivity_mass_in_electron_masses": {"300 K": [0.91, 0.91, 0.93, 1.3], "600 K": [1.0, 1.0, 1.1, 1.4], "900 K": [1.2, 1.2, 1.2, 1.5]}, "seebeck_mass_in_electron_masses": {"300 K": [2.3, 2.3, 2.1, 0.9], "600 K": [1.6, 1.6, 1.5, 0.91], "900 K": [1.3, 1.3, 1.3, 0.96]}, "highest_power_factor_over_relaxation_time_1e10_W_per_m_K2_s": {"300 K": 12, "600 K": 18, "900 K": 22}, "doping_at_that_power_factor_per_cm3": {"300 K": 1e+20, "600 K": 2e+20, "900 K": 3e+20}, "seebeck_coefficient_at_that_power_factor_microvolt_per_K": {"300 K": 183, "600 K": 185, "900 K": 185}, "gap_of_these_bands_eV": 0.89}, "structure": {"cell": {"a": 9.194, "b": 4.318, "c": 9.451, "beta": 102.59}, "sites": [["Sr", "2e", 0.1722, 0.25, 0.2491], ["Cu", "2e", 0.0653, 0.25, 0.5685], ["Sb", "2e", 0.663, 0.25, 0.1492], ["Te", "2e", 0.1105, 0.25, 0.8706], ["Te", "2e", 0.5654, 0.25, 0.8215], ["Te", "2e", 0.7765, 0.25, 0.4783]], "relaxed_in": "r²SCAN+rVV10", "starting_structure": "a calculated one from the Alexandria database"}, "ground_state": {"method": "r²SCAN+rVV10", "program": "dft", "energy_above_hull_meV_per_atom": 60, "magnetic_order": "none"}, "notes_on_the_results": {"notes": ["The bands are r²SCAN's, corrected by a fit to HSE06's own levels at 36 k-points. Near the edges the fit misses a point that is left out of it by about 7 meV, on average.", "The bands have a gap of 0.89 eV, against a gap of 0.45 eV in r²SCAN with spin–orbit coupling. HSE06 was made self-consistent on a thin k-mesh, which can widen a narrow gap by about 0.05 eV.", "Within 0.3 eV of their top, the valence bands have maxima at the zone-boundary point k = (0, 0, 0.5) (one valley) and at a point near k = (0.42, 0, 0.25) (2 valleys, 0.28 eV lower). Here k is in the reciprocal axes of the conventional cell. Valleys with a barrier of under 15 meV between them count as one. Where two bands cross, the interpolation can make the crossing look like a valley.", "The sums count the calculated bands' states within 1.2 eV of the band edges, with BoltzTraP2's limit on the Fermi function's argument (fd._FD_XMAX) set to 60. For the second set, our script finds the mean squared velocity at each energy in bins of 0.005 meV, on up to eight randomly shifted k-meshes.", "BoltzTraP2 interpolated the bands from 901 k-points that symmetry leaves distinct, and misses further points near the edges by about 1 meV. The crystal's lattice planes lie up to 9.2 Å apart, so each k-point near a band edge was put on a line of 16 across the zone, at right angles to those planes. As a check, the sums were repeated with lines of half as many, and with a Fourier series that is smoother from one line to the next, each time with other random shifts. That changes the given tables of Seebeck coefficients and conductivities by 3% or less, with a coefficient's size taken as at least 86 μV/K and at most 500. The values along an axis are null wherever it conducts under 2% as well as the best, since the fit's errors of a few meV can exceed the bands' own dispersion along it.", "The undoped crystal's own electrons and holes change the coefficient by 10 μV/K or more up to 10¹⁸ per cm³ at 900 K, and the second set's often at heavier doping and lower temperature too. Those values hang on the gap, and on giving electrons and holes the same relaxation time.", "The undoped values hang on the gap, and the coefficient above all on the assumption that electrons and holes have the same relaxation time. At 600 K they hold only for a perfect crystal, since a real one's defects can outnumber so few carriers. At 300 K so few carriers cross the gap that they aren't given.", "The values without an axis are for grains of all orientations side by side. In so low a symmetry the axes are the conductivity's principal ones, which are found anew at each doping and temperature. It can conduct under 5% as well along the second and along the third as it does at best, so the coefficient there is of little use, and a few carriers of the other sign can set it."]}, "run_times": {"this_property": ["r²SCAN single point, 2 runs (12 atoms): 8 s (24 k-points) and 21 s (100 k-points) on 4 vCPUs (AMD EPYC).", "r²SCAN single point with band energies, 2 runs (12 atoms, 72 k-points): 11 s (bands at 32 k-points) and 25 s (bands at 137 k-points) on 16 vCPUs (AMD EPYC).", "r²SCAN+SOC single point with band energies, 8 runs (12 atoms, 48 k-points): from 24 s (bands at 6 k-points) to 91 s (bands at 80 k-points) on 16 vCPUs (Intel Xeon), summing to 6.8 min.", "Gaussian-process model of a hybrid's correction to the bands, 3 runs: 2 to 4 s each on 4 vCPUs (Intel Xeon), summing to 9 s.", "HSE06+SOC single point with band energies, 3 runs (12 atoms, 12 k-points, light settings): from 1.9 min (bands at 9 k-points) to 2.7 min (bands at 12 k-points) on 32 vCPUs (Intel Xeon), summing to 6.7 min.", "r²SCAN+SOC single point with band energies, 8 runs (12 atoms, 48 k-points): from 1.9 min (bands at 76 k-points) to 8.3 min (bands at 77 k-points) on 16 vCPUs (Intel Xeon), summing to 36 min.", "BoltzTraP2, band interpolation and Boltzmann transport, 3 runs (12 atoms, 10 bands): from 19 s to 33 s (both of those: 901 irreducible k-points) on 4 vCPUs (AMD EPYC), summing to 76 s.", "BoltzTraP2, band interpolation and search for valleys (12 atoms, 10 bands, 294 irreducible k-points): 8 s on 4 vCPUs (AMD EPYC).", "Together these used 15 vCPU-hours."]}}